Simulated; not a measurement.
{"formula": "LiGaCl3", "space_group": "Pnma", "property": "electric field gradients and quadrupole couplings", "method": {"name": "r²SCAN", "program": "dft", "known_error": "In our tests on 74 crystals, 83 quadrupole couplings of various elements lay typically 10% from the measured ones, and within 25% four times in five, though small ones can be far off."}, "notes": ["The gradients are for atoms at rest. Vzz is the tensor's principal value of largest size. A coupling is the size of eQVzz/h, for the isotope's tabulated quadrupole moment Q (Stone, IAEA, INDC(NDS)-0833, 2021). A site's number counts its element's sites in the structure's order.", "The remaining notes are on the crystal's structure and ground state.", "The gap of a halide in r²SCAN is typically 25 to 35% too narrow, by our tests."], "structure": {"cell": {"a": 15.115, "b": 9.711, "c": 6.147}, "sites": [["Li", "8d", 0.1309, 0.0109, 0.1154], ["Ga", "4c", 0.0062, 0.25, 0.5484], ["Ga", "4c", 0.358, 0.25, 0.0857], ["Cl", "4c", 0.1122, 0.25, 0.2922], ["Cl", "4c", 0.3437, 0.25, 0.448], ["Cl", "8d", 0.0324, 0.0666, 0.7649], ["Cl", "8d", 0.2205, 0.5719, 0.4524]], "relaxed_in": "r²SCAN", "starting_structure": "a measured one from the Crystallography Open Database"}, "values": {"sites": {"Li": {"Vzz_1e21_V_per_m2": -0.029, "asymmetry": 0.27, "isotope": "7Li", "quadrupole_coupling_size_MHz": 0.028, "highest_NQR_line_MHz": 0.014}, "Ga1": {"Vzz_1e21_V_per_m2": -9.95, "asymmetry": 0.15, "isotope": "69Ga", "quadrupole_coupling_size_MHz": 41.1, "highest_NQR_line_MHz": 20.6}, "Ga2": {"Vzz_1e21_V_per_m2": -9.64, "asymmetry": 0.27, "isotope": "69Ga", "quadrupole_coupling_size_MHz": 39.9, "highest_NQR_line_MHz": 20.2}, "Cl1": {"Vzz_1e21_V_per_m2": 14.5, "asymmetry": 0.47, "Vzz_axis": "towards a neighbouring Ga", "isotope": "35Cl", "quadrupole_coupling_size_MHz": 28.6, "highest_NQR_line_MHz": 14.8}, "Cl2": {"Vzz_1e21_V_per_m2": 15.1, "asymmetry": 0.45, "Vzz_axis": "along c (towards a neighbouring Ga)", "isotope": "35Cl", "quadrupole_coupling_size_MHz": 29.9, "highest_NQR_line_MHz": 15.4}, "Cl3": {"Vzz_1e21_V_per_m2": 14.0, "asymmetry": 0.27, "Vzz_axis": "towards a neighbouring Ga", "isotope": "35Cl", "quadrupole_coupling_size_MHz": 27.6, "highest_NQR_line_MHz": 14.0}, "Cl4": {"Vzz_1e21_V_per_m2": 13.7, "asymmetry": 0.61, "Vzz_axis": "towards a neighbouring Ga", "isotope": "35Cl", "quadrupole_coupling_size_MHz": 27.1, "highest_NQR_line_MHz": 14.4}}}, "ground_state": {"method": "r²SCAN", "program": "dft", "energy_above_hull_meV_per_atom": 0, "magnetic_order": "none"}, "notes_on_the_results": {"notes": ["By Löwdin's projections, Cl1's p orbital along the axis of Vzz holds 1.65 electrons, and the two across it 1.92 each on average; Cl2's p orbital along the axis of Vzz holds 1.64 electrons, and the two across it 1.92 each on average; Cl3's p orbital along the axis of Vzz holds 1.66 electrons, and the two across it 1.91 each on average. These counts move charge from anions to cations, so they compare only between sites with like neighbours, and to about 0.03 electron. In our tests such counts followed large changes of a gradient, but not always those of about 10%."]}, "run_times": {"this_property": ["r²SCAN single point with electric field gradients (40 atoms, 48 k-points): 17 s on 16 vCPUs (AMD EPYC).", "r²SCAN single point (40 atoms, 48 k-points): 31 s on 16 vCPUs (AMD EPYC).", "Together these used 13 vCPU-minutes."]}}